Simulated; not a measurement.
{"formula": "Na3Sb", "space_group": "P6_3/mmc", "property": "relaxed structure and ground state", "method": {"name": "r²SCANh", "program": "dft", "in_general": "The crystal is relaxed with density functional theory in a plane-wave PAW code, using r²SCANh, a hybrid of r²SCAN with a tenth of exact exchange, with spin. DFT starts from a learned potential's guess (PET-MAD or PET-OMat) where that lies near the starting structure, and from the starting structure too where the guess goes far. A few collinear magnetic orders are tried wherever a moment survives, and the relaxation keeps the starting symmetry unless such an order lowers it. All this is at 0 K, for perfectly ordered crystals, without zero-point energy, spin–orbit coupling, a Hubbard U or long-range dispersion forces. Here r²SCAN relaxes each crystal first and searches its magnetic orders. r²SCANh then relaxes it again on a coarser k-mesh, and its energy is corrected to the usual mesh by the change that r²SCAN shows between the two. That leaves an error of about 2 meV per atom in an insulator, and up to 20 in a metal. Where both functionals give a crystal no moments and a gap of over 0.15 eV, and r²SCAN shows that the coarser mesh displaces its structure, that is corrected in the same way."}, "values": {"volume_Å3_per_atom": 29.12, "density_g_per_cm3": 2.72, "formation_energy_eV_per_atom": -0.593, "band_gap_eV": 1.34, "least_direct_gap_eV": 1.34, "magnetic_order": "none"}, "structure": {"cell": {"a": 5.328, "c": 9.473}, "sites": [["Na", "2b", 0, 0, 0.25], ["Na", "4f", "1/3", "2/3", 0.5831], ["Sb", "2c", "1/3", "2/3", 0.25]], "relaxed_in": "r²SCANh", "starting_structure": "a measured one from the Crystallography Open Database", "before_relaxation": {"space_group": "P6_3/mmc", "cell": {"a": 5.355, "c": 9.496}, "sites": [["Na", "2b", 0, 0, 0.25], ["Na", "4f", "1/3", "2/3", 0.583], ["Sb", "2c", "1/3", "2/3", 0.25]]}}, "measured": ["Measured at an unlisted temperature: a = 5.355 Å and c = 9.496 Å (Zeitschrift für Physikalische Chemie, Abteilung B: Chemie der Elementarprozesse, Aufbau der Materie 37, 323, 1937; COD 1010292). Cells that old were often given in kX units, and so may be 0.2% too short. The relaxed volume is 1.2% smaller. In the measured cell, the relaxed fractional coordinates put every atom within 0.01 Å of its measured place."], "notes_on_the_results": {"notes": ["Relaxed Na₃Sb: space group P6_3/mmc, 8 atoms in the primitive cell, 29.12 Å³ per atom, 2.72 g/cm³", "Neighbours: Na1 has 3 Sb at 3.08 Å and 6 Na at 3.46 Å. Na2 has 4 Sb (1 at 3.16 and 3 at 3.46 Å) and 7 Na (1 at 3.16 and 6 at 3.46 Å). Sb has 11 Na (3 at 3.08, 2 at 3.16 and 6 at 3.46 Å).", "Formation energy: −0.593 eV per atom, from bcc Na (space group Im-3m) and rhombohedral Sb (space group R-3m).", "Magnetism: no moments.", "r²SCAN had relaxed the crystal to 29.15 Å³ per atom.", "Band gap (r²SCANh): 1.34 eV, direct, at Γ. On this structure r²SCAN's gap is 0.99 eV, and direct."]}, "run_times": {"this_calculation": ["r²SCAN single point, 4 runs (8 atoms): from 5 s (48 k-points) to 9 s (75 k-points, spin-polarised) on 4 vCPUs (Intel Xeon), summing to 28 s.", "r²SCAN relaxation (8 atoms, 108 k-points, 4 steps): 8 s on 4 vCPUs (Intel Xeon).", "r²SCANh relaxation (8 atoms, 48 k-points, 3 steps): 19 s on 16 vCPUs (AMD EPYC).", "r²SCAN single point with band energies, 2 runs (8 atoms, 144 k-points): 6 s (bands at 3 k-points) and 10 s (bands at 64 k-points) on 4 vCPUs (Intel Xeon).", "r²SCANh single point (8 atoms, 75 k-points): 8 s on 16 vCPUs (AMD EPYC).", "r²SCANh single point with band energies (8 atoms, 75 k-points, bands at 1 k-point): 37 s on 16 vCPUs (Intel Xeon).", "Together these used 21 vCPU-minutes."]}}